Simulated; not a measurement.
{"material": "rutile TiO₂, as a (001) film strained 50% of the way to the lattice of IrO₂", "wanted": "its permittivity, soft modes and gap, as a capacitor's dielectric", "series": ["rutile TiO₂, as a (hkl) film strained 50% of the way to the lattice of IrO₂: the film's plane changes", "rutile TiO₂, as a (001) film strained 50% of the way to the lattice of an electrode: the electrode changes", "rutile TiO₂, as a (001) film strained towards the lattice of IrO₂: the share of the misfit changes"], "method": "Plane-wave PAW DFT in VASP 6.6.1 (a patched build, r10), at 0 K and without spin, in a neutral periodic cell, Ti₈O₁₆. It has a cutoff of 600 eV, mostly the GW potentials, a correction for Pulay stress, and 16 k-points, moved a quarter of a step off Γ. The learned potential PET-MAD searched for distortions from 33 shaken starts, and PBEsol relaxed its lowest minimum. Each functional relaxed the atoms and the lattice itself, and went on downhill wherever a vibration at Γ was unstable, alone or with a strain, whose stiffness was taken from the learned potential. So only distortions with this cell's period were tried. The film is a bulk cell with no surfaces, which can stretch and shear out of its plane. Its strain is counted from the stress-free cell's lattice in the same functional, made tetragonal at its own volume, and is positive in tension. The electrode gives only its lattice, which is relaxed in that functional without spin. The misfit is between the two crystals' lattices, each averaged to its ideal phase's symmetry. Force constants are by central differences: along all 69 directions in PBEsol, and along the soft and polar ones (15 in r²SCAN+rVV10 and 15 in the LDA) in the others, with PBEsol's between the rest. Optical permittivities and Born charges are by perturbation theory, which VASP doesn't have for meta-GGAs. So each permittivity that is labelled r²SCAN+rVV10 has that functional's structure and forces, but PBEsol's optical part and Born charges on that structure. For fields of 1 MV/cm, the atoms are relaxed at fixed strain under the field's forces on their zero-field Born charges, with the symmetry that the field leaves. Gaps are on a finer mesh through Γ. A hybrid's is for the r²SCAN+rVV10 structure, as PBEsol's gap there plus the hybrid's change from it on a coarse mesh. The dielectric-dependent hybrid is PBE0 with its share of exact exchange set to 1 over PBEsol's mean optical permittivity there.", "definitions": "Permittivities are relative and at fixed strain, for one domain with classical ions at 0 K, and have no part from moving walls, hopping defects or carriers. a, b and c are the conventional axes of the ideal rutile structure, as this cell deforms them. Where it shears them, values along a, b and c are along the three perpendicular directions that lie nearest to them. A mean is a third of the trace. A numerical range is for every force constant being 0.1 eV/Å² stiffer or softer, and a permittivity is given as over a value where a direction that carries a dipole is too flat to resolve. The permittivity between two fields is the change in electric displacement over the change in field, each applied to the relaxed cell. An axis's soft mode is the lowest transverse vibration that gives at least a tenth of the ions' permittivity along it, or else the one that gives most. Where several give about a tenth, a slight change in the forces can change which that is. Even with no strain, a film's plane can split equal vibrations, and so their share. A negative frequency is an imaginary one. A polar distortion is one that allows a polarisation which the ions on their ideal sites wouldn't, and may be only a dopant's off-centring. Shifts are from the nearest ideal sites, less the anions' mean shift. Their polarisation has no part from the electrons, and includes that of the atoms that move around a dopant or vacancy, which isn't ferroelectricity. Space groups hold within 0.012 Å, and coordinations are Hoppe's effective ones. A cell's framework is the bonds of the cations on Ti's sites, up to 1.3 times each one's mean length. The cell counts as its phase while it keeps most of the ideal framework's bonds, gains few others, and keeps roughly its shape, so it may be tilted, distorted, or rebuilt around a dopant.", "known_errors": ["Against measurements, where the first method is judged by marks that were set beforehand. In these checks alone, a cell with any polar distortion counts as having a 1/ε of 0, since none of the measured crystals is ferroelectric.", "1/ε of rutile, anatase, SnO₂ and GeO₂ at room temperature, in r²SCAN+rVV10, PBEsol and the LDA: 7 values are off by a mean 27%, 31% and 21%, or with signs −23%, −31% and −19% (mark 20%). That misses.", "1/ε of rutile, titanates and BaZrO₃ under 50 K, in r²SCAN+rVV10, PBEsol and the LDA: 6 values are off by a mean 32%, 49% and 31%, or with signs −27%, −49% and −2.7% (mark 20%). That misses.", "1/ε between undoped oxides or their axes, in r²SCAN+rVV10, PBEsol and the LDA: 20 changes are off by 23%, 24% and 26% of their mean size (mark 50%); the sign is right in 20, 20 and 20 of 20 (mark 80%). That passes. Scored again afterwards, with each polar cell's own permittivity: 20 changes are off by 24%, 26% and 26% of their mean size; the sign is right in 20, 19 and 20 of 20.", "Anatase's soft mode under strain, with no measurement on strained rutile, in r²SCAN+rVV10, PBEsol and the LDA: 3 changes are off by 113%, 121% and 62% of their mean size (mark 50%); the sign is right in 3, 3 and 3 of 3 (mark 100%). That misses.", "SrTiO₃'s permittivity between ±1 MV/cm at room temperature, from a fit that is probably extrapolated, and which of two directions in rutile a field lowers more, in r²SCAN+rVV10, PBEsol and the LDA: 1 value is off by 39%, 54% and 17%, or with signs 39%, 54% and 17% (mark 30%); the sign is right in 1, 1 and 1 of 1 (mark 100%). That misses.", "Undoped oxides' soft modes at room temperature, in r²SCAN+rVV10, PBEsol and the LDA: 11 values are off by a mean 17%, 27% and 15%, or with signs −14%, −27% and −9% (mark 15%). That misses.", "Lattice constants from rutile to RuO₂, IrO₂ and SnO₂, in r²SCAN+rVV10, PBEsol and the LDA: 6 changes are off by 10%, 17% and 16% of their mean size (mark 20%); the sign is right in 6, 6 and 6 of 6 (mark 100%). That passes.", "Undoped oxides' lattice constants at room temperature, in r²SCAN+rVV10, PBEsol and the LDA: 12 values are off by a mean 0.2%, 0.3% and 1.2%, or with signs −0.2%, −0.3% and −1.2% (mark 0.5%). That passes.", "Undoped oxides' optical permittivity, which for the first method is PBEsol's on its structure, in r²SCAN+rVV10, PBEsol and the LDA: 7 values are off by a mean 15%, 16% and 15%, or with signs 15%, 16% and 15% (mark 10%). That misses.", "Undoped oxides' gaps, mostly optical ones, in HSE06, the dielectric-dependent hybrid, r²SCAN+rVV10, PBEsol and the LDA: 18 values are off by a mean 8%, 6%, 29%, 42% and 40%, or with signs −2.6%, 3.0%, −29%, −42% and −40% (mark 10%); 11 changes are off by 38%, 20%, 38%, 48% and 43% of their mean size (mark 50%); the sign is right in 10, 11, 10, 9 and 10 of 11 (mark 80%). That passes.", "Undoped rutile TiO₂ is much too soft here. Its permittivity in r²SCAN+rVV10 is about 270 along a and 440 along c, against a measured 90 and 167 at room temperature, and 115 and 251 at 4 K (Samara and Peercy). So it probably turns polar too readily with strain or dopants. In PBEsol even the stress-free crystal distorts, by its vibration at (½, ½, ¼), which the real one doesn't.", "A ferroelectric cell's permittivity is that of one frozen domain. So a dopant or strain that makes it more polar can lower it here, and yet raise it at room temperature, by bringing the Curie point nearer. No such permittivity has a check against measurements.", "A finer k-mesh moved a soft mode's force constant by up to 0.1 eV/Å² in rutile, anatase and SrTiO₃, which is about 3% of a permittivity of 100, and 30% of one of 1,000. Equivalent axes can differ by as much. Four cases were repeated whole on finer meshes, which moved their gaps by under 1%.", "In the first 63 repeats in Quantum ESPRESSO, with other potentials, PBEsol's 1/ε differed by a median 3%. Soft crystals differed more: KTaO₃'s permittivity was about 330 here and 2,500 there, and BaO's 109 and 75.", "The learned potential slightly favours polar forms. Of the first 135 cells that were searched again from another seed, two ended lower, by 1 and 4 meV per formula unit. "], "static_permittivity_normal_to_the_film": {"r²SCAN+rVV10": 305, "PBEsol": 580, "LDA": 247}, "static_permittivity_along_a_b_c": {"r²SCAN+rVV10": [189, 189, 305], "PBEsol": [254, 254, 580], "LDA": [157, 157, 247]}, "mean_static_permittivity": {"r²SCAN+rVV10": 228, "PBEsol": 362, "LDA": 187}, "optical_permittivity_along_a_b_c": {"PBEsol on the r²SCAN+rVV10 structure": [7.53, 7.53, 8.76], "PBEsol": [7.49, 7.49, 8.76], "LDA": [7.57, 7.57, 8.78]}, "normal to the film": {"static_permittivity's_numerical_range": {"r²SCAN+rVV10": [289, 324], "PBEsol": [520, 650], "LDA": [236, 258]}, "permittivity_between_fields_of_±1_MV_per_cm": {"r²SCAN+rVV10": 254, "PBEsol": 343, "LDA": 223}, "polarisation_gained_in_each_field_uC_per_cm2": {"r²SCAN+rVV10": [22.39, 22.39], "PBEsol": [30.3, 30.3], "LDA": [19.65, 19.65]}, "energy_stored_in_each_field_J_per_cm3": {"r²SCAN+rVV10": [10.17, 10.17], "PBEsol": [11.97, 11.97], "LDA": [9.31, 9.31]}}, "soft_mode_along_a_b_c_per_cm": {"r²SCAN+rVV10": [134, 134, 128], "PBEsol": [115, 115, 92], "LDA": [146, 146, 144]}, "its_share_of_the_ions'_permittivity": {"r²SCAN+rVV10": [0.97, 0.97, 1.0], "PBEsol": [0.98, 0.98, 1.0], "LDA": [0.96, 0.96, 1.0]}, "the_cell's_lowest_and_highest_optical_vibration_per_cm": {"PBEsol": [38, 818]}, "gap_eV": {"r²SCAN+rVV10": 2.22, "PBEsol": 1.85, "LDA": 1.84, "HSE06": 3.43, "dielectric-dependent hybrid": 3.01}, "dielectric-dependent_hybrid's_share_of_exact_exchange": 0.126, "space_group": {"r²SCAN+rVV10": "P4_2/mnm", "PBEsol": "P4_2/mnm", "LDA": "P4_2/mnm"}, "a_b_c_A": {"r²SCAN+rVV10": [4.529, 4.529, 2.975], "PBEsol": [4.533, 4.533, 2.965], "LDA": [4.496, 4.496, 2.944]}, "angles_deg": {"r²SCAN+rVV10": [90.0, 90.0, 90.0], "PBEsol": [90.0, 90.0, 90.0], "LDA": [90.0, 90.0, 90.0]}, "volume_per_formula_unit_A3": {"r²SCAN+rVV10": 30.51, "PBEsol": 30.46, "LDA": 29.75}, "mean_polar_shift_of_Ti_along_a_b_c_A": {"r²SCAN+rVV10": [0.0, 0.0, 0.0], "PBEsol": [0.0, 0.0, 0.0], "LDA": [0.0, 0.0, 0.0]}, "as_a_film": {"normal_along_a_b_c": [0.0, 0.0, 1.0], "electrode's_a_A": {"r²SCAN+rVV10": [4.474], "PBEsol": [4.472], "LDA": [4.44]}, "strain_of_a_that_sets_the_plane_percent": {"r²SCAN+rVV10": [-1.2], "PBEsol": [-1.31], "LDA": [-1.23]}, "mean_stress_in_the_plane_GPa": {"r²SCAN+rVV10": -4.9, "PBEsol": -4.9, "LDA": -5.1}, "energy_over_the_stress-free_cell_meV_per_formula_unit": {"r²SCAN+rVV10": 11.0, "PBEsol": 12.1, "LDA": 11.3}}, "what_explains_them_in_r²SCAN+rVV10": {"by_element": {"Ti": {"mean_bond_A": 1.947, "shortest_bond_A": 1.946, "coordination": 6.0, "largest_shift_A": 0.0, "mean_PBEsol_born_charge_along_a_b_c_e": [6.43, 6.43, 7.58]}, "O": {"largest_shift_A": 0.01, "mean_PBEsol_born_charge_along_a_b_c_e": [-3.21, -3.21, -3.79]}}, "framework's_bonds": {"ideal": 48, "lost": 0, "new": 0}, "valence_edge": {"over_the_mean_potential_at_the_oxygen_cores_eV": 122.83, "elements'_shares": {"O": 0.98}}, "conduction_edge": {"over_the_mean_potential_at_the_oxygen_cores_eV": 125.04, "elements'_shares": {"Ti": 0.97}}}, "changes": {"from": "rutile TiO₂, as a (001) film at 0% biaxial strain", "1000 over the static permittivity normal to the film": {"r²SCAN+rVV10": 1.0, "PBEsol": 0.6, "LDA": 1.1, "methods_agree_on_the_sign": "yes"}, "1000 over the mean static permittivity": {"r²SCAN+rVV10": 1.3, "PBEsol": 0.8, "LDA": 1.3, "methods_agree_on_the_sign": "yes"}, "the permittivity between fields of ±1 MV/cm normal to the film": {"r²SCAN+rVV10": -50.0, "PBEsol": -72.0, "LDA": -49.0, "methods_agree_on_the_sign": "yes"}, "the gap, in eV": {"r²SCAN+rVV10": 0.01, "PBEsol": -0.02, "LDA": 0.0, "HSE06": 0.03, "dielectric-dependent hybrid": 0.01, "methods_agree_on_the_sign": "too close to tell"}}, "r²SCAN+rVV10_structure": {"cell_A": [[4.529, 4.529, 0.0], [4.529, -4.529, 0.0], [-4.529, 0.0, -5.95]], "fractional_positions": {"Ti": "0.3750 0.8750 0.7500; 0.1250 0.6250 0.2500; 0.8750 0.3750 0.7500; 0.2500 0.2500 0.5000; 0.6250 0.1250 0.2500; 0.0000 0.0000 0.0000; 0.7500 0.7500 0.5000; 0.5000 0.5000 0.0000", "O": "0.3750 0.1790 0.7500; 0.3750 0.5710 0.7500; 0.0540 0.7500 0.5000; 0.4460 0.7500 0.5000; 0.1250 0.3210 0.2500; 0.1250 0.9290 0.2500; 0.1960 0.5000 0.0000; 0.8750 0.0710 0.7500; 0.8750 0.6790 0.7500; 0.5540 0.2500 0.5000; 0.9460 0.2500 0.5000; 0.6250 0.4290 0.2500; 0.3040 0.0000 0.0000; 0.6960 0.0000 0.0000; 0.6250 0.8210 0.2500; 0.8040 0.5000 0.0000"}}, "notes_on_the_results": {"doubts": ["The functionals differ more than twofold on the static permittivity normal to the film."]}, "run_times": ["a search with the learned potential PET-MAD, 3 runs (12 to 24 atoms): 35 to 81 s each on 16 vCPUs (AMD EPYC).", "PBEsol relaxation in VASP, 7 runs (12 to 24 atoms): 243 to 669 s each on 16 vCPUs (AMD EPYC, Intel Xeon).", "PBEsol forces on displaced atoms in VASP, 9 runs (24 atoms): 512 to 931 s each on 16 vCPUs (AMD EPYC, Intel Xeon).", "r²SCAN+rVV10 relaxation in VASP, 3 runs (12 to 24 atoms): 990 to 1,492 s each on 16 vCPUs (AMD EPYC).", "PBEsol permittivity and Born charges by perturbation theory in VASP, 3 runs (24 atoms): 908 to 1,518 s each on 16 vCPUs (AMD EPYC).", "r²SCAN+rVV10 forces on displaced atoms in VASP, 4 runs (24 atoms): 671 to 823 s each on 16 vCPUs (AMD EPYC, Intel Xeon).", "r²SCAN+rVV10 relaxation under constant forces in VASP (24 atoms): 1,565 s on 16 vCPUs (AMD EPYC).", "r²SCAN+rVV10 levels on a fine mesh in VASP (24 atoms): 585 s on 16 vCPUs (AMD EPYC).", "PBEsol relaxation under constant forces in VASP (24 atoms): 490 s on 16 vCPUs (AMD EPYC).", "PBEsol levels on a fine mesh in VASP, 3 runs (24 atoms): 228 to 476 s each on 16 vCPUs (AMD EPYC, Intel Xeon).", "LDA relaxation in VASP, 3 runs (12 to 24 atoms): 286 to 877 s each on 16 vCPUs (AMD EPYC).", "LDA forces on displaced atoms in VASP, 2 runs (24 atoms): 286 to 288 s each on 16 vCPUs (Intel Xeon).", "LDA permittivity and Born charges by perturbation theory in VASP (24 atoms): 965 s on 16 vCPUs (AMD EPYC).", "LDA relaxation under constant forces in VASP (24 atoms): 195 s on 16 vCPUs (AMD EPYC).", "LDA levels on a fine mesh in VASP (24 atoms): 150 s on 16 vCPUs (Intel Xeon).", "HSE06 single point in VASP, 2 runs (24 atoms): 502 to 667 s each on 32 vCPUs (AMD EPYC, Intel Xeon).", "dielectric-dependent hybrid single point in VASP (24 atoms): 594 s on 32 vCPUs (AMD EPYC)."]}